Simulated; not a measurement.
{"formula": "Mg3Zn5", "space_group": "Cmmm", "property": "plasma frequency and Fermi velocity", "method": {"name": "r²SCAN", "program": "The DFT code and BoltzTraP2 26.3.1", "known_error": "In our tests on 28 metals, its plasma frequencies missed the measured ones by 13% in the median and were mostly too high, most of all in the magnets Fe and FeSn, at 1.7 and 2.6 times the measured."}, "notes": ["BoltzTraP2 interpolated the bands from 4842 irreducible k-points. The sums over the Fermi surface are at 300 K, without spin–orbit coupling. The plasma frequency is Drude's, unscreened. All electrons are taken to have one mean free path λ, which isn't calculated. Correlations that make electrons heavier are left out."], "values": {"plasma_frequency_eV": 8.34, "rms_fermi_velocity_1e5_m_per_s": 12.1, "resistivity_times_mean_free_path_1e-16_ohm_m2": 8.94, "lowest_plasma_frequency_eV": 8.06, "highest_plasma_frequency_eV": 8.54, "resistivity_times_mean_free_path_along_best_axis_1e-16_ohm_m2": 8.42, "resistivity_times_mean_free_path_along_worst_axis_1e-16_ohm_m2": 9.69}, "structure": {"cell": {"a": 7.585, "b": 8.401, "c": 4.159}, "sites": [["Mg", "2a", 0, 0, 0], ["Mg", "4j", 0, 0.2581, 0.5], ["Zn", "2b", 0.5, 0, 0], ["Zn", "4e", 0.25, 0.25, 0], ["Zn", "4h", 0.252, 0, 0.5]], "relaxed_in": "r²SCAN", "starting_structure": "a calculated one from the Alexandria database"}, "ground_state": {"method": "r²SCAN", "program": "dft", "energy_above_hull_meV_per_atom": 132, "magnetic_order": "none"}, "notes_on_the_results": {"notes": ["The plasma frequency is 8.54 eV along a, 8.41 along c and 8.06 along b, with a root mean square of 8.34. On their own k-mesh, these sums have 0.30 states per eV and atom at the Fermi level.", "The resistivity times λ is 8.42 × 10⁻¹⁶ Ω m² along a, 8.79 along c and 9.69 along b, with a harmonic mean of 8.94."]}, "run_times": {"this_property": ["r²SCAN single point with band energies (8 atoms, 336 k-points, bands at 97 k-points): 26 s on 4 vCPUs (Intel Xeon).", "r²SCAN single point with band energies, 13 runs (8 atoms, 336 k-points): from 9 s (bands at 258 k-points) to 24 s (bands at 320 k-points) on 16 vCPUs, summing to 3.3 min.", "BoltzTraP2, band interpolation and Boltzmann transport, 4 runs (8 atoms): from 15 s (8 bands, 97 irreducible k-points) to 22 s (8 bands, 1,782 irreducible k-points) on 4 vCPUs (AMD EPYC), summing to 68 s.", "BoltzTraP2, band interpolation and Boltzmann transport (8 atoms, 8 bands, 4,842 irreducible k-points): 80 s on 32 vCPUs (Intel Xeon).", "Together these used 1.7 vCPU-hours."]}}